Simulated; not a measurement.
{"formula": "Sr2Pt3O8", "space_group": "R-3m", "property": "effective masses", "method": {"name": "r²SCAN without spin–orbit coupling or phonons, as the bare bands' conductivity masses, averaged over each edge's carriers at 300 K", "program": "The DFT code and BoltzTraP2 26.3.1"}, "notes": ["A carrier's mass is the harmonic mean over directions.", "The distance to the next band is the least at one k-point, among the states within 0.1 eV of the edge.", "Spin–orbit coupling on its heavy atoms can change the masses markedly.", "Coordinates of k are in the reciprocal axes of the conventional cell."], "caution": "Some of these results are doubtful; see the notes after them.", "structure": {"cell": {"a": 6.322, "c": 16.121}, "sites": [["Sr", "6c", 0, 0, 0.3559], ["Pt", "9d", 0.5, 0, 0.5], ["O", "6c", 0, 0, 0.1082], ["O", "18h", 0.1471, 0.8529, 0.2327]], "relaxed_in": "r²SCAN", "starting_structure": "a calculated one, made by putting other elements into a structure from the Materials Project or the Crystallography Open Database and relaxing it with the learned potential PET-OMat"}, "values": {"electron_mass_mₑ": 2.2, "electron_masses_by_direction_mₑ": {"in the ab plane": 2.3, "along c": 2.0}, "electron_density_of_states_mass_mₑ": 7.8, "effective_density_of_conduction_states_at_300_K_per_cm3": 5.5e+20, "conduction_bottom_at": "near k = (0, 0.33, 0.06)", "distance_to_the_next_conduction_band_eV": 0.46, "hole_mass_mₑ": 2.2, "hole_masses_by_direction_mₑ": {"in the ab plane": 2.6, "along c": 1.7}, "hole_density_of_states_mass_mₑ": 2.2, "effective_density_of_valence_states_at_300_K_per_cm3": 8.3e+19, "valence_top_at": "Γ", "distance_to_the_next_valence_band_eV": 0.94}, "ground_state": {"method": "r²SCAN", "program": "dft", "energy_above_hull_meV_per_atom": 0, "magnetic_order": "none"}, "notes_on_the_results": {"notes": ["The gap of these bands, 0.99 eV, is well under HSE06's with spin–orbit coupling, 2.53, so their edges may be other states than the real ones, or have other shapes.", "The remaining notes are on the crystal's structure and ground state.", "In our tests on compounds of Rh, Ir, Pd, Pt or Au with oxygen or a halogen, so narrow a gap in r²SCAN was typically 45 to 65% narrower than HSE06's, which may itself be too wide."], "on_the_method": {"known_error": "These bands' gap is far from HSE06's, which our tests don't cover, and a light band's mass can then be off by a factor of two or more."}}, "run_times": {"this_property": ["r²SCAN single point with band energies, 2 runs (13 atoms, 5×5×5 k-mesh): 10 s (bands at 1 k-point) and 15 s (bands at 44 k-points) on 4 vCPUs (AMD EPYC).", "r²SCAN single point with band energies, 4 runs (13 atoms, 5×5×5 k-mesh): from 9 s (bands at 243 k-points) to 14 s (bands at 320 k-points) on 16 vCPUs (AMD EPYC), summing to 46 s.", "BoltzTraP2, band interpolation and Boltzmann transport (13 atoms, 3 bands, 508 irreducible k-points): 5 s on 4 vCPUs (AMD EPYC).", "Together these used 14 vCPU-minutes."]}}